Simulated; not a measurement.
{"formula": "CsHgF3", "space_group": "Pm-3m", "property": "band gap", "method": {"name": "HSE06, without phonons or spin–orbit coupling, but for the values that name the coupling", "program": "dft", "known_error": "In our tests on 150 semiconductors to which it gave 1 to 4 eV, HSE06 missed the measured gap by 0.3 eV on average, and was up to about 1 eV too narrow in ionic ones."}, "notes": ["The change that spin–orbit coupling makes to the gap is from HSE06 made self-consistent with it.", "In our tests on 16 gaps under 4 eV, HSE06 with the coupling was 0.2 eV narrower than measured on average, and it can be 1 eV narrower in an ionic crystal."], "values": {"band_gap_eV": 2.43, "gap_type": "indirect", "valence_top_at": "M", "conduction_bottom_at": "Γ", "least_direct_gap_eV": 4.85, "least_direct_gap_at": "Γ", "band_gap_with_spin_orbit_eV": 2.32, "least_direct_gap_with_spin_orbit_eV": 4.77}, "structure": {"cell": {"a": 4.586}, "sites": [["Cs", "1a", 0, 0, 0], ["Hg", "1b", 0.5, 0.5, 0.5], ["F", "3c", 0, 0.5, 0.5]], "relaxed_in": "r²SCAN", "starting_structure": "a calculated one from the Alexandria database"}, "ground_state": {"method": "r²SCAN", "program": "dft", "energy_above_hull_meV_per_atom": 0, "band_gap_eV": 1.23, "band_gap_with_spin_orbit_eV": 1.11, "magnetic_order": "none"}, "notes_on_the_results": {"notes": ["The remaining notes are on the crystal's structure and ground state.", "The crystal's relaxation began in space group R-3c with 10 atoms in the primitive cell, and ended within 0.03 Å of the higher symmetry of space group Pm-3m."]}, "run_times": {"this_property": ["HSE06 single point (5 atoms, 256 k-points): 13 s on 16 vCPUs (Intel Xeon).", "HSE06 single point with band energies (5 atoms, 54 k-points, bands at 1 k-point): 8 s on 16 vCPUs (Intel Xeon).", "HSE06+SOC single point with band energies (5 atoms, 54 k-points, bands at 1 k-point): 8 s on 16 vCPUs (AMD EPYC).", "Together these used 7.7 vCPU-minutes."]}}